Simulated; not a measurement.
{"formula": "TlTcCl4", "space_group": "P-1", "property": "relaxed structure and formation energy", "method": {"name": "r²SCAN+rVV10", "program": "our DFT code", "known_error": "On layered crystals in our tests, it missed measured formation enthalpies by 0.08 eV per atom and volumes by 1.9% on average. Its competing phases and elements may have used any of our builds. Put on one zero, their energies agreed within 0.13 meV per atom in nine of ten, but about one magnetic run in fifty ended in another state."}, "notes": ["The values with spin–orbit coupling rest on a further run, with no atom moved and the spins started along c. All the others leave it out. In our tests on six compounds, our DFT code and VASP differed by 0.01 eV per atom on average in the coupling's effect on the formation energy.", "The hull is built from a list of measured and predicted phases of these elements, in the same method. Most of those were relaxed by a learned potential and then loosely by DFT, which in a few left the potential's cell as it was.", "In our tests the cohesive energies of 22 transition metals missed by 0.4 eV per atom on average, and a compound carries its elements' errors in proportion.", "Without spin–orbit coupling, which lowers free atoms of Tl, Pb, Bi and Po, the cohesive energy is too high.", "The density takes Tc's mass number as 98.", "A label such as Cl1 counts that element's sites, in the structure's order.", "The formation energy is relative to hcp Tl, hcp Tc and Cl₂ molecules.", "Our list of phases has no other structure of this formula, so none was compared.", "Technetium has no stable isotope, so this crystal is radioactive.", "Its gap is called direct or indirect in the zone of the magnetic cell, which is twice as large as the crystal's primitive cell and folds its bands.", "Without a U, the gap in r²SCAN+rVV10 of a compound with moments on an open d shell can be several times too narrow.", "r²SCAN+rVV10 can choose the wrong magnetic order, or give one to a crystal that really has none."], "values": {"formation_energy_eV_per_atom": -1.081, "energy_above_hull_meV_per_atom": 65, "cohesive_energy_eV_per_atom": 3.46, "band_gap_eV": 1.22, "gap_is_direct": false, "least_direct_gap_eV": 1.35, "density_g_per_cm3": 4.66, "volume_Å3_per_atom": 26.37, "magnetic_order": "antiferromagnetic", "kind_of_order_is_decided_in_this_method": true, "net_moment_μB_per_formula_unit": 0.0, "formation_energy_with_spin_orbit_eV_per_atom": -1.049, "band_gap_with_spin_orbit_eV": 1.2, "dimensions_of_bonding": 2, "is_polar": false, "nearest_neighbours_Å": {"Tc–Tc": 2.17, "Tc–Cl": 2.31, "Tl–Cl": 3.12}, "neighbours": {"Tl": "8 Cl at 3.12 to 3.39 Å [distorted TlCl₈ cube; 1 more Cl at 3.96 Å]", "Tc": "1 Tc at 2.17 Å and 4 Cl (1 at 2.31, 2 at 2.33 and 1 at 2.34 Å) [TcCl₄, all to one side, with angles of 86, 87, 151 and 152°]", "Cl1": "1 Tc at 2.31 Å and 2 Tl at 3.12 and 3.26 Å", "Cl2": "1 Tc at 2.34 Å and 2 Tl at 3.18 and 3.32 Å", "Cl3": "1 Tc at 2.33 Å and 2 Tl at 3.17 and 3.24 Å", "Cl4": "1 Tc at 2.33 Å and 2 Tl at 3.36 and 3.39 Å"}, "shortest_distances_of_other_pairs_Å": {"Tl–Tl": 3.77}, "lowest_mixture_of_other_formulas": [{"formula": "Tl2TcCl6", "space_group": "Fm-3m", "share_of_atoms": 0.75, "formation_energy_eV_per_atom": -1.236, "structure_is_from": "Alexandria"}, {"formula": "TcCl3", "space_group": "R-3m", "share_of_atoms": 0.222, "formation_energy_eV_per_atom": -0.983, "structure_is_from": "the Materials Project"}, {"formula": "Tc", "share_of_atoms": 0.028}], "energy_above_that_mixture_meV_per_atom": 65}, "structure": {"cell": {"a": 6.346, "b": 7.611, "c": 8.165, "alpha": 116.26, "beta": 97.57, "gamma": 108.95}, "sites": [["Tl", "2i", 0.0015, 0.2754, 0.0416], ["Tc", "2i", 0.007, 0.1418, 0.495], ["Cl", "2i", 0.2588, 0.7689, 0.3555], ["Cl", "2i", 0.2821, 0.0055, 0.7985], ["Cl", "2i", 0.2816, 0.2047, 0.3407], ["Cl", "2i", 0.301, 0.4351, 0.781]], "relaxed_in": "r²SCAN+rVV10", "before_relaxation": {"source": "a calculated one from the Alexandria database", "space_group": "P-1", "cell": {"a": 7.237, "b": 8.203, "c": 8.289, "alpha": 119.44, "beta": 96.56, "gamma": 107.96}, "sites": [["Tl", "2i", 0.0023, 0.2838, 0.0653], ["Tc", "2i", 0.0017, 0.132, 0.4997], ["Cl", "2i", 0.2405, 0.7862, 0.3504], ["Cl", "2i", 0.2474, 0.0114, 0.7968], ["Cl", "2i", 0.2468, 0.1927, 0.3499], ["Cl", "2i", 0.2523, 0.4175, 0.795]]}}, "notes_on_the_results": {"notes": ["DFT reaches this structure both by itself and after a learned potential has taken the relaxation's first steps. No distortion of lower symmetry was looked for, except any that an order of spins or orbitals brings, so the crystal may be unstable against one.", "Through its 8 Cl, Tl shares faces with 2 Tl, and edges with 4 Tc. Through its 4 Cl, Tc shares edges with 4 Tl.", "The strongest bonds, judged by their lengths, form layers, and the shortest contact between those is Cl–Cl at 3.33 Å."]}, "run_times": {"relaxation_and_ground_state": ["The learned potential PET-MAD, first guess at the structure, which DFT may not use (12 atoms): 13 s on 4 vCPUs (Intel Xeon).", "Our DFT code, r²SCAN+rVV10 single point, 31 runs (spin-polarised): from 5 s (12 atoms, 36 k-points, light settings) to 34 s (12 atoms, 192 k-points) on 16 vCPUs, summing to 7.6 min.", "Our DFT code, r²SCAN+rVV10 single point (12 atoms, 36 k-points, light settings): 11 s on 4 vCPUs (Intel Xeon).", "Our DFT code, r²SCAN+rVV10 relaxation, 14 runs: from 11 s (12 atoms, 36 k-points, spin-polarised, 2 steps) to 2.1 min (12 atoms, 60 k-points, spin-polarised, 17 steps) on 16 vCPUs (Intel Xeon), summing to 8.9 min.", "Our DFT code, r²SCAN+rVV10 single point with band energies, 4 runs (24 atoms, spin-polarised): from 30 s (12 k-points, bands at 15 k-points) to 94 s (75 k-points, bands at 37 k-points) on 16 vCPUs, summing to 4.1 min.", "Our DFT code, r²SCAN+rVV10+SOC single point with band energies (24 atoms, 12 k-points, bands at 15 k-points): 49 s on 16 vCPUs (Intel Xeon).", "Together these used 5.7 vCPU-hours."]}}